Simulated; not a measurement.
{"formula": "YMg14Sb", "space_group": "Amm2", "property": "orbital make-up of the electronic states", "method": {"name": "r²SCAN, with Löwdin's projections of the states", "program": "our DFT code", "known_error": "In our tests on 61 crystals, our DFT code and VASP agreed within 0.05 eV on a centre and 1 point on a share nine times in ten, but another choice of orbitals often changes a share by 10 to 60% of itself, and typically moves a centre by 0.1 eV, or by 0.3 for an early metal's d and 0.7 for a metal's p."}, "notes": ["Our DFT code projects the states on free atoms' orbitals, made orthogonal by Löwdin's method, and our own script averages over energy, so counts and shares are approximate.", "A shell's centre is the mean energy of the middle 80% of its filled states, over all its element's atoms, and its marks are the means around their 10% and 90% points. Its count includes its share of the bonds, so a formally empty shell has one too.", "Energies are from the Fermi level, and states are counted down to −17 eV. A shell may have gaps between its marks, so its centre is a mean and needn't be a level. Weight in a distant band can pull a mark far out, and the centre too.", "Densities of states are of both spins, and are converged to about 5%, except beside narrow peaks and in dips. Those at the Fermi level are averaged over about 0.1 eV, so beside a steep edge they take in its tail.", "The d shell of Y is wide enough to take in part of the neighbours' states, so its weight in the filled states and at the Fermi level can be too high.", "These states are calculated without spin–orbit coupling, which would split Sb 5p."], "caution": "Some of these results are doubtful; see the notes after them.", "structure": {"cell": {"a": 10.48, "b": 6.285, "c": 11.304}, "sites": [["Y", "2a", 0, 0, 0], ["Mg", "2b", 0.5, 0, 0.0014], ["Mg", "2b", 0.5, 0, 0.4994], ["Mg", "4c", 0.2452, 0, 0.3385], ["Mg", "4c", 0.2567, 0, 0.8374], ["Mg", "4d", 0, 0.2455, 0.7502], ["Mg", "4e", 0.5, 0.2473, 0.2522], ["Mg", "8f", 0.2589, 0.2484, 0.09], ["Sb", "2a", 0, 0, 0.5075]], "relaxed_in": "r²SCAN", "starting_structure": "a calculated one from the Materials Project"}, "values": {"filled_shells": {"Y 4d": {"electrons_per_atom": 3.0, "centre_eV": -1.64, "lower_mark_eV": -4.4, "upper_mark_eV": -0.3}, "Sb 5s": {"electrons_per_atom": 1.8, "centre_eV": -9.94, "lower_mark_eV": -10.3, "upper_mark_eV": -5.6}, "Sb 5p": {"electrons_per_atom": 4.4, "centre_eV": -3.42, "lower_mark_eV": -5.3, "upper_mark_eV": -1.4}}, "states_at_the_fermi_level_per_eV_per_atom": 0.39, "mean_states_per_eV_per_atom_in_ranges_from_the_fermi_level": {"−1.5 to 0 eV": 0.41, "−0.3 to 0 eV": 0.4, "0 to 0.3 eV": 0.44, "0 to 1.5 eV": 0.47}, "shares_at_the_fermi_level_percent": {"Y 4d": 19, "Sb 5p": 3, "the rest": 77}, "states_at_the_fermi_level_per_eV_per_atom_of_its_element": {"Y 4d": 1.2, "Sb 5s": 0.016, "Sb 5p": 0.2}}, "ground_state": {"method": "r²SCAN", "program": "our DFT code", "energy_above_hull_meV_per_atom": 102, "magnetic_order": "none"}, "notes_on_the_results": {"notes": ["Within 1.5 eV of the Fermi level the density of states, per eV and atom and averaged over about 0.1 eV, is highest (0.51) at +1.20 eV. Within 1.5 eV of the Fermi level it is lowest (0.34) at −0.75 eV.", "The rest of the states lies in shells that aren't named, such as most elements' outer s, or in no orbital, as between the atoms. At the Fermi level it is so large that the named shells are a poor description. Most metals' empty p shells aren't projected on, so their neighbours' counts and shares take in part of that weight.", "The remaining notes are on the crystal's structure and ground state.", "Learned potentials relaxed some other structures of this formula and put them higher, and DFT didn't calculate them, so one may still be lower."]}, "run_times": {"this_property": ["Our DFT code, r²SCAN single point with density of states (16 atoms, 196 k-points, 1,008-point k-mesh for the density of states): 2.1 min on 16 vCPUs (Intel Xeon)."]}}